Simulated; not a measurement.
{"formula": "C12H20MgN2", "space_group": "P-1", "property": "effective masses", "method": {"name": "r²SCAN+rVV10 without spin–orbit coupling or phonons, as the bare bands' conductivity masses, averaged over each edge's carriers at 300 K", "program": "The DFT code and BoltzTraP2 26.3.1"}, "notes": ["A carrier's mass is the harmonic mean over directions.", "The distance to the next band is the least at one k-point, among the states within 0.1 eV of the edge.", "A density-of-states mass gives the effective density of states at 300 K, and can lie under the conductivity mass where a band isn't parabolic.", "Values are capped at 50 mₑ. A heavier mass is only rough, and the interpolation's noise can make it far too light.", "Coordinates of k are in the reciprocal axes of the conventional cell."], "caution": "The crystal's structure or ground state is in some doubt; see the notes after the results.", "structure": {"cell": {"a": 8.403, "b": 8.74, "c": 9.28, "alpha": 88.78, "beta": 83.84, "gamma": 64.6}, "sites": [["N", "2i", 0.1282, 0.0398, 0.0919], ["N", "2i", 0.3239, 0.838, 0.8461], ["H", "2i", 0.0184, 0.7936, 0.453], ["H", "2i", 0.0412, 0.7609, 0.7587], ["H", "2i", 0.0776, 0.5817, 0.0206], ["H", "2i", 0.0811, 0.4744, 0.6676], ["H", "2i", 0.1628, 0.5784, 0.412], ["H", "2i", 0.1827, 0.4495, 0.1606], ["H", "2i", 0.215, 0.7414, 0.3357], ["H", "2i", 0.2081, 0.357, 0.8055], ["H", "2i", 0.2371, 0.2622, 0.6321], ["H", "2i", 0.2554, 0.602, 0.0908], ["H", "2i", 0.2431, 0.1539, 0.3878], ["H", "2i", 0.2478, 0.8713, 0.567], ["H", "2i", 0.284, 0.5905, 0.6821], ["H", "2i", 0.4047, 0.9517, 0.5905], ["H", "2i", 0.4365, 0.5025, 0.8124], ["H", "2i", 0.4267, 0.2991, 0.2669], ["H", "2i", 0.4685, 0.762, 0.4881], ["H", "2i", 0.5137, 0.8955, 0.2304], ["H", "2i", 0.4594, 0.2566, 0.0346], ["H", "2i", 0.513, 0.4857, 0.626], ["Mg", "2i", 0.0766, 0.0531, 0.8676], ["C", "2i", 0.007, 0.709, 0.2355], ["C", "2i", 0.0904, 0.1396, 0.2142], ["C", "2i", 0.1056, 0.7063, 0.3652], ["C", "2i", 0.137, 0.5802, 0.1205], ["C", "2i", 0.1379, 0.3474, 0.7156], ["C", "2i", 0.2384, 0.0949, 0.2884], ["C", "2i", 0.3076, 0.9301, 0.0883], ["C", "2i", 0.3774, 0.9612, 0.2081], ["C", "2i", 0.3861, 0.8358, 0.5837], ["C", "2i", 0.3999, 0.8272, 0.9627], ["C", "2i", 0.4147, 0.5687, 0.7101], ["C", "2i", 0.4345, 0.7334, 0.7198]], "relaxed_in": "r²SCAN+rVV10", "starting_structure": "a measured one from the Crystallography Open Database"}, "values": {"electron_mass_mₑ": 7.8, "electron_masses_by_direction_mₑ": {"at 10° from [011]": 4.5, "at 6° from [01−1]": 7.2, "normal to the bc plane": 42}, "electron_density_of_states_mass_mₑ": 6.3, "effective_density_of_conduction_states_at_300_K_per_cm3": 4e+20, "conduction_bottom_at": "zone-boundary point k = (0, 0.5, −0.5)", "distance_to_the_next_conduction_band_eV": 0.07, "hole_mass_mₑ": 13, "hole_masses_by_direction_mₑ": {"at 24° from [1−11]": 6.6, "at 20° from [1−1−1]": 16, "at 10° from [111]": "over 50"}, "hole_density_of_states_mass_mₑ": 8.8, "effective_density_of_valence_states_at_300_K_per_cm3": 6.6e+20, "valence_top_at": "zone-boundary point k = (0.5, 0.5, 0.5)", "distance_to_the_next_valence_band_eV": 0.09}, "ground_state": {"method": "r²SCAN+rVV10", "program": "dft", "energy_above_hull_meV_per_atom": 148, "magnetic_order": "none"}, "notes_on_the_results": {"notes": ["Holes, whose edge lies at the zone-boundary point k = (0.5, 0.5, 0.5): 6.60 mₑ at 24° from [1−11], 16.0 at 20° from [1−1−1] and 62 at 10° from [111], with a harmonic mean of 13.0. Their density-of-states mass, with all bands and valleys, is 8.82 mₑ. At the edge's own wavevector, the next band lies 0.21 eV lower. Among the states within 0.1 eV of the edge, that vertical distance falls to about 0.09 eV.", "The remaining notes are on the crystal's structure and ground state.", "Its volume ends 6% smaller than in the measured structure from which it began. The calculation leaves out thermal and zero-point expansion.", "In our tests on crystals of molecules, so narrow a gap in r²SCAN+rVV10 was typically 25 to 40% narrower than HSE06's, which may itself be too narrow."], "on_the_method": {"known_error": "We have no test on crystals of molecules or on bands as narrow as its electrons' and holes', whose masses depend strongly on the functional, and whose real carriers often hop as small polarons."}}, "run_times": {"this_property": ["r²SCAN+rVV10 single point with band energies, 4 runs (70 atoms, 3×3×3 k-mesh): from 19 s (bands at 61 k-points) to 1.7 min (bands at 320 k-points) on 16 vCPUs, summing to 3.3 min.", "BoltzTraP2, band interpolation and Boltzmann transport (70 atoms, 4 bands, 310 irreducible k-points): 3 s on 4 vCPUs (AMD EPYC).", "Together these used 53 vCPU-minutes."]}}